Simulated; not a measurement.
{"fragment": "Ni(PF3)2", "formula": "NiP2F6", "face": "NiSi(010)", "about": "Part of a network of reactions for the thermal atomic layer deposition of NiSi on itself. The slab was cut from the crystal at rev-vdW-DF2's lattice (a = 5.156, b = 3.364, c = 5.600 Å), and is 6.7 Å thick, with its lowest 40% of atoms held and Ni and Si outermost. In rev-vdW-DF2 its surface energy is 16% above that of the lowest face that was tried, (111), at chemical potentials midway between those of the film's equilibria with its two neighbouring solids. In rev-vdW-DF2's tests of this slab with Cl, CO and an adatom, a finer k-mesh than the energies' moved an energy of adsorption by up to 0.01 eV (0.9%), a wider cell (where the site was the same) by 0.05 eV (3.9%), and more held layers by 0.03 eV (2.3%), where the percentages are of those energies' mean size. Large adsorbates in the wide cell also shift the top atoms sideways, by up to 0.5 Å, which those tests don't cover. ", "method": "Plane-wave PAW DFT. rev-vdW-DF2 made the structures and vibrations, from starts that learned potentials proposed, and r²SCAN+rVV10, optB88-vdW and RPBE are single points on those structures. optB88-vdW is close kin to rev-vdW-DF2, so their agreement shows little, and RPBE has no dispersion, so it binds large fragments too weakly. A star marks what is adsorbed. Each fragment is alone in its cell on a clean face, where a film that grows is crowded and rough. Energies are electronic, with no zero-point energy unless they say so. The slab is Ni40Si40, with its lowest 32 atoms held, in a cell of 1.16 nm² by 25 Å, with a dipole correction. Its k-mesh is 2×2 shifted for structures and 3×3 shifted for energies, which are extrapolated from a Gaussian smearing of 0.2 eV. Each energy had a search for lower electronic states. rev-vdW-DF2's also tested for a magnet, and the other methods have spin only where it found one. Free molecules and solids were relaxed in rev-vdW-DF2 too, in cells and meshes of their own, and each method has one cutoff for them and the slab. Atoms count as bonded within 1.22 times the sum of their covalent radii plus 0.1 Å, and hollows of different stacking aren't told apart. Wavenumbers are with the slab held still, so by the reduced mass the stretch of a bond to one of its atoms is too low, by up to about half where that atom is much the lighter.", "search": "The learned potential PET-MAD relaxed 112 starts, which were made by docking it at random sites. It then tried 96 changes to the lowest. Another learned potential relaxed 144 more starts. DFT relaxed 6 of the proposed structures.", "known_errors": ["Against 9 binding energies of H, O and small molecules on Ru, Rh and Ir, derived from measurements, the mean absolute error was 0.33 eV (29% of the mean size) in rev-vdW-DF2, 0.49 (43%) in r²SCAN+rVV10, 0.33 (29%) in optB88-vdW and 0.29 (25%) in RPBE. In rev-vdW-DF2, all of them were too strong. RPBE's error is mostly that of NH₃ and two alkanes, which it binds too weakly or not at all. In rev-vdW-DF2, 7 differences between them of over 0.2 eV (0.61 on average) were 25% off, and 100% had the right sign. So rev-vdW-DF2 missed our pass mark (0.2 eV and 25%, with differences under 50% off and 85% right in sign). Trends between faces are barely tested. No measured case had a halogen, a precursor or a large ligand, or was on Mo or a compound.", "In all 26 whole reactions that were checked against tabulated enthalpies (of metal halides, carbonyls and RuO₄), all four methods put the way from the gaseous precursor to the film too far uphill, by a mean 1.6 to 1.9 eV a molecule (47% to 57% of the mean size). Their spread doesn't show this error, and how it's shared among the steps is unknown.", "A random 75 early fragments were searched again, about three times as hard and from another seed. In rev-vdW-DF2 that found a state over 0.1 eV lower (3% of a mean formation energy) in 6 of them, by at most 0.8 eV. The larger ones among them had had about 50 to 65 starts on PET-MAD, where later ones have 112."], "first_starts_that_became_something_else_on_PET-MAD": {"Ni(PF2)(PF3)* + F*": 30, "Ni(PF3)* + PF3*": 19, "Ni(PF2)2* + 2 F*": 12, "Ni(PF2)F(PF3)*": 6, "others": 11}, "formation_energy_eV": {"reaction": "Ni(solid) + 6 HF(g) + 2 PH3(g) → Ni(PF3)2* + 6 H2(g)", "rev-vdW-DF2": -5.14, "r²SCAN+rVV10": -5.76, "optB88-vdW": -5.45, "RPBE": -3.3, "range": "2.46 eV, 50% of their mean size (0.62 eV without RPBE)", "signs": "agree"}, "in_rev-vdW-DF2": {"bonded": "Ni to 1 Ni and 2 Si", "bonds_to_the_slab_Å": {"Ni1–Si(s)": [2.23, 2.28], "Ni1–Ni(s)": [2.47]}, "own_bonds_Å": {"Ni1–P3": 2.13, "F2–P3": 1.58, "P3–F4": 1.59, "P3–F5": 1.59, "Ni1–P7": 2.07, "F6–P7": 1.58, "P7–F8": 1.59, "P7–F9": 1.58}, "bader_charge_e": -0.36, "bader_charges_e": {"Ni1": -0.23, "F2": -0.8, "P3": 2.29, "F4": -0.81, "F5": -0.79, "F6": -0.79, "P7": 2.38, "F8": -0.82, "F9": -0.79}, "work_function_eV": {"clean": 5.01, "with_it": 5.29}, "d_band_centre_of_the_bonded_atoms_when_clean_eV": -1.77, "largest_move_of_a_slab_atom_Å": 0.17, "wavenumbers_cm-1": "31 34 44 47 51 75 91 104 149 164 172 198 234 284 313 328 346 351 359 478 494 773 774 787 807 832 841", "poses_and_their_eV_above_it_on_the_structures_mesh": [["Ni to 1 Ni and 2 Si", 0.0], ["Ni to 1 Ni and 2 Si", 0.07]], "structure_Å": "Ni1 0.00 0.00 1.42; F2 -2.71 -0.03 3.14; P3 -1.46 0.85 2.71; F4 -2.20 2.26 2.64; F5 -0.88 1.07 4.17; F6 0.63 -1.70 3.96; P7 1.28 -0.84 2.81; F8 2.44 -1.86 2.44; F9 2.14 0.12 3.72; Si(s) 1.57 1.07 0.15; Si(s) -0.53 -1.69 0.07; Ni(s) -2.00 0.15 -0.02"}, "doubts": ["Some of these results are doubtful; see the notes after them."], "notes_on_the_results": {"doubts": ["In DFT 1 of its 6 starts didn't stay whole, and the lowest of those became Ni(PF3)* + PF3*, so this minimum may be a high and short-lived one, whose energy is no guide to how strongly the face binds it."]}, "run_times": ["a search for a fragment's poses with the learned potential PET-MAD (89 atoms): 1,174 s on 16 vCPUs (AMD EPYC).", "relaxations with a learned potential, and not DFT (89 atoms): 27 s on one shared H100.", "rev-vdW-DF2 relaxation of a slab, 7 runs (80 to 89 atoms): 40 to 822 s each on 16 vCPUs (AMD EPYC, Intel Xeon).", "rev-vdW-DF2 single point on a slab, with a search for lower electronic states, 3 runs (80 to 89 atoms): 38 to 819 s each on 16 vCPUs (Intel Xeon).", "r²SCAN+rVV10 single point on a slab, with a search for lower electronic states, 2 runs (80 to 89 atoms): 159 to 477 s each on 16 vCPUs (AMD EPYC, Intel Xeon).", "optB88-vdW single point on a slab, with a search for lower electronic states, 2 runs (80 to 89 atoms): 35 to 59 s each on 16 vCPUs (AMD EPYC).", "RPBE single point on a slab, with a search for lower electronic states, 2 runs (80 to 89 atoms): 28 to 70 s each on 16 vCPUs (AMD EPYC, Intel Xeon).", "rev-vdW-DF2 force constants of an adsorbate by finite differences in the DFT code, 2 runs (89 atoms): 241 to 626 s each on 16 vCPUs (AMD EPYC)."]}